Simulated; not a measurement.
{"formula": "CdZnS2", "space_group": "I-42d", "property": "phonon spectrum", "method": {"name": "harmonic phonons by finite displacements in r²SCAN", "program": "The DFT code for the forces and phonopy 4.13 for the interpolation, with our own scripts for the force constants and sums", "known_error": "In our tests of r²SCAN on insulators without moments, the highest optical frequency at Γ, without any longitudinal shift, was typically 1.3% from the measured one (91 crystals) and the entropy at 298 K 1.2% (62), with nine in ten within about 6 and 4%, but one soft polar mode was 30% too low."}, "notes": ["The force constants are from frozen waves at 4 distinct wavevectors, on a superlattice that is at least 11 Å across.", "The LO–TO splitting is from Born charges and ε∞ found by perturbation theory with r²SCAN.", "The optical frequencies at Γ are without the shift of the longitudinal modes.", "The sums over the modes are given whether or not the crystal survives to each temperature, and leave out anharmonicity and thermal expansion.", "An instability between the calculated wavevectors could be missed, as could a weak one to a uniform strain.", "The Debye temperature is that of a Debye spectrum with the same mean frequency, and can lie far from the usual one, which rests on the sound waves.", "The dispersion's lines are in the reciprocal axes of the conventional cell, and run from Γ up to the wave that doubles the primitive cell. A point with * is interpolated, which is least sure for the lowest branches, and can make a real mode imaginary. At ζ = 0 the longitudinal modes have their shift for that direction.", "Wavevectors q are in the reciprocal axes of the conventional cell.", "The remaining notes are on the crystal's structure and ground state.", "The gap in r²SCAN is typically 20 to 30% too narrow, by our tests."], "structure": {"cell": {"a": 5.661, "c": 11.116}, "sites": [["Cd", "4a", 0, 0, 0], ["Zn", "4b", 0, 0, 0.5], ["S", "8d", 0.2803, 0.25, 0.125]], "relaxed_in": "r²SCAN", "starting_structure": "a calculated one from the Alexandria database"}, "values": {"has_imaginary_modes": false, "highest_frequency_cm-1": 331, "optical_frequencies_at_gamma_cm-1": [65, 65, 77, 80, 101, 101, 165, 165, 183, 243, 250, 250, 277, 277, 282, 288, 303, 303, 310, 311, 316], "highest_longitudinal_frequency_at_gamma_cm-1": 331, "frequencies_at_zone_boundary_cm-1": {"q = (1/2, 1/2, 0)": [49, 49, 53, 53, 64, 64, 92, 92, 145, 145, 172, 172, 256, 256, 263, 263, 273, 273, 288, 288, 316, 316, 321, 321], "q = (0, 0, 1)": [52, 52, 61, 61, 67, 67, 82, 82, 127, 127, 181, 181, 262, 262, 274, 274, 282, 282, 296, 296, 302, 302, 322, 322], "q = (1/2, 0, 1/2)": [52, 58, 63, 72, 72, 81, 95, 96, 126, 141, 161, 166, 251, 261, 267, 270, 281, 290, 292, 301, 311, 315, 316, 321]}, "dispersion_cm-1": {"(ζ, 0, 0)": {"ζ = 0": [0, 0, 0, 65, 65, 77, 80, 101, 102, 165, 166, 183, 243, 250, 275, 277, 282, 288, 301, 303, 310, 311, 316, 321], "ζ = 1/4*": [34, 39, 61, 65, 68, 79, 81, 98, 100, 161, 162, 178, 247, 256, 270, 276, 277, 286, 302, 304, 310, 312, 317, 321], "ζ = 1/2*": [49, 60, 62, 65, 82, 83, 92, 94, 119, 148, 155, 170, 250, 263, 268, 271, 282, 282, 300, 301, 310, 313, 318, 320], "ζ = 3/4*": [54, 60, 61, 65, 72, 77, 83, 88, 132, 133, 167, 176, 255, 264, 265, 276, 279, 290, 291, 296, 306, 309, 320, 321], "ζ = 1": [52, 52, 61, 61, 67, 67, 82, 82, 127, 127, 181, 181, 262, 262, 274, 274, 282, 282, 296, 296, 302, 302, 322, 322]}, "(ζ, ζ, 0)": {"ζ = 0": [0, 0, 0, 65, 65, 77, 80, 101, 102, 165, 166, 183, 243, 250, 275, 277, 282, 288, 301, 303, 310, 311, 316, 321], "ζ = 1/8*": [22, 31, 46, 64, 68, 77, 80, 99, 100, 163, 165, 181, 245, 252, 273, 275, 279, 286, 299, 305, 311, 313, 316, 321], "ζ = 1/4*": [38, 54, 60, 64, 77, 77, 84, 98, 98, 159, 164, 176, 253, 255, 268, 271, 273, 282, 293, 302, 315, 316, 317, 322], "ζ = 3/8*": [48, 51, 58, 63, 65, 71, 85, 95, 124, 155, 168, 174, 256, 257, 265, 266, 270, 276, 286, 295, 316, 316, 319, 322], "ζ = 1/2": [49, 49, 53, 53, 64, 64, 92, 92, 145, 145, 172, 172, 256, 256, 263, 263, 273, 273, 288, 288, 316, 316, 321, 321]}, "(0, 0, ζ)": {"ζ = 0": [0, 0, 0, 65, 65, 77, 81, 101, 101, 165, 165, 183, 250, 250, 277, 277, 282, 288, 295, 303, 303, 310, 311, 331], "ζ = 1/4*": [18, 18, 33, 65, 65, 76, 80, 98, 98, 168, 168, 179, 252, 252, 277, 277, 282, 286, 296, 302, 302, 310, 312, 331], "ζ = 1/2*": [35, 35, 60, 64, 64, 72, 82, 91, 91, 167, 174, 174, 255, 255, 276, 276, 281, 284, 298, 300, 300, 308, 315, 329], "ζ = 3/4*": [47, 47, 62, 62, 67, 69, 85, 85, 102, 149, 179, 179, 260, 260, 274, 274, 281, 283, 297, 297, 300, 305, 319, 326], "ζ = 1": [52, 52, 61, 61, 67, 67, 82, 82, 127, 127, 181, 181, 262, 262, 274, 274, 282, 282, 296, 296, 302, 302, 322, 322]}}, "density_of_states": {"bin_width_cm-1": 20, "percent_of_modes": [0, 1, 9, 14, 10, 1, 2, 4, 8, 0, 0, 0, 7, 14, 12, 13, 5]}, "mean_frequency_cm-1": 193, "mean_frequency_by_element_cm-1": {"Cd": 101, "Zn": 146, "S": 262}, "debye_temperature_of_the_mean_frequency_K": 369, "widest_gap_cm-1": 60, "branch_groups": [{"branches": 12, "range_cm-1": [0, 183], "kinetic_energy_percent": {"Cd": 45, "Zn": 41, "S": 14}}, {"branches": 12, "range_cm-1": [243, 331], "kinetic_energy_percent": {"S": 86}}], "zero_point_energy_meV_per_atom": 35.8, "vibrational_free_energy_meV_per_atom": {"50 K": 35, "100 K": 31, "200 K": 12, "298 K": -17, "600 K": -148, "1000 K": -381}, "vibrational_entropy_J_per_K_mol_atoms": {"50 K": 4.6, "100 K": 11.8, "200 K": 24.0, "298 K": 32.7, "600 K": 49.4, "1000 K": 61.9}, "isochoric_heat_capacity_J_per_K_mol_atoms": {"50 K": 7.4, "100 K": 14.0, "200 K": 20.7, "298 K": 22.8, "600 K": 24.4, "1000 K": 24.7}, "isochoric_specific_heat_at_298_K_J_per_g_K": 0.378, "mean_on_site_force_constant_N_per_m": {"Cd": 98, "Zn": 105, "S": 140}, "rms_displacement_along_one_axis_at_298_K_Å": {"Cd": 0.12, "Zn": 0.11, "S": 0.101}, "rms_displacement_along_one_axis_at_0_K_Å": {"Cd": 0.045, "Zn": 0.048, "S": 0.051}, "rms_displacement_by_axis_at_298_K_Å": {"Cd": {"c": 0.123, "perpendicular to c": 0.118}, "Zn": {"c": 0.108, "perpendicular to c": 0.111}, "S": {"c": 0.101, "perpendicular to c": 0.1}}}, "ground_state": {"method": "r²SCAN", "program": "dft", "energy_above_hull_meV_per_atom": 8, "magnetic_order": "none"}, "notes_on_the_results": {"notes": ["The zone's boundary is listed only where a wave doubles the cell. The softest mode there has 77% of its kinetic energy on Cd and 16% on S. Cd moves furthest."]}, "run_times": {"this_property": ["r²SCAN single point, 9 runs (8 atoms, 128 k-points): 13 to 27 s each on 4 vCPUs (AMD EPYC), summing to 3.1 min.", "r²SCAN single point, 23 runs (16 atoms, 64 k-points): 11 to 17 s each on 16 vCPUs (AMD EPYC), summing to 5.5 min.", "r²SCAN DFPT permittivity and Born charges with their ground state (8 atoms, 75 k-points, further k-points of its own for the field's response): 39 s on 4 vCPUs (AMD EPYC).", "phonopy, phonon spectrum and thermal properties from given force constants (8 atoms): 2 s on 4 vCPUs (Intel Xeon).", "phonopy, phonon density of states from given force constants (8 atoms): 2 s on 4 vCPUs (Intel Xeon).", "phonopy, phonon dispersion from given force constants (8 atoms): 1 s on 4 vCPUs (Intel Xeon).", "Together these used 1.7 vCPU-hours."]}}